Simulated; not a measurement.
{"formula": "TaI2Cl2", "space_group": "Immm", "property": "point defect", "of": {"defect": "Ta vacancy"}, "method": {"name": "r²SCAN+rVV10 supercell at one k-point, searched from several starting structures in PBEsol, corrected for its size, and set against HSE06's band edges", "program": "VASP 6.6.1, with our DFT code for the band edges and the permittivity, and pydefect 0.10.1 for the correction"}, "notes": ["Charges from +3 to −3 were calculated, in a supercell of 50 atoms whose images lie 11.1 Å apart. There, at one mean-value k-point, away from Γ, VASP relaxed 21 defect structures with PBEsol, and then, with r²SCAN+rVV10, the best at each charge that the defect held. A relaxation stops, often at its first step in the second functional, once it is predicted to gain under 4 meV more in the first or 8 meV in the second, and that gain is counted. One that runs out of steps may have up to 50 meV left. The size correction (after Kumagai and Oba) uses a static permittivity of 5.5 to 11.0 by axis.", "The remaining notes are on the crystal's structure and ground state.", "The gap of a halide in r²SCAN+rVV10 is typically 25 to 35% too narrow, by our tests."], "caution": "Some of these results are doubtful; see the notes after them.", "values": {"host_band_gap_eV": 2.0, "stable_charges": null, "transition_levels": [{"charges": "+1/0", "above_valence_band_eV": null, "below_conduction_band_eV": null}, {"charges": "0/-1", "above_valence_band_eV": null, "below_conduction_band_eV": null}, {"charges": "-1/-2", "above_valence_band_eV": null, "below_conduction_band_eV": null}], "formation_energy_with_fermi_level_at_valence_band_top_eV": {"+1": 4.41, "0": 5.0, "-1": null, "-2": null}, "formation_energy_with_fermi_level_in_mid_gap_eV": null, "growth_for_these_energies": {"chemical_potentials_from_elements_at_0_K_eV": {"Ta": -0.89}, "in_equilibrium_with": ["solid Ta₂Cl₅ from the Materials Project", "solid Ta₃ICl₆ (structure by analogy)"]}, "opposite_growth": {"chemical_potentials_from_elements_at_0_K_eV": {"Ta": -0.86}, "in_equilibrium_with": ["solid TaI₅ from the Materials Project", "solid Ta₃ICl₆ (structure by analogy)"], "adds_to_formation_energy_eV": 0.03}, "unpaired_electrons": {"+1": 0, "0": 1, "-1": 0, "-2": 1}}, "structure": {"cell": {"a": 7.503, "b": 8.182, "c": 9.816}, "sites": [["Ta", "4e", 0.208, 0, 0], ["I", "4i", 0, 0, 0.231], ["I", "4j", 0.5, 0, 0.1936], ["Cl", "8n", 0.23, 0.2826, 0]], "relaxed_in": "r²SCAN+rVV10", "starting_structure": "a calculated one from the Materials Project"}, "ground_state": {"method": "r²SCAN+rVV10", "program": "our DFT code", "energy_above_hull_meV_per_atom": 0, "magnetic_order": "none"}, "notes_on_the_results": {"notes": ["Aligned by the mean electrostatic potential, HSE06's valence-band top lies 0.38 eV below r²SCAN+rVV10's, and its conduction-band bottom 0.27 eV above r²SCAN+rVV10's, whose gap is 1.35 eV with the supercell's settings. These values leave out spin–orbit coupling, which narrows the ground state's gap by 0.06 eV. Unless it is said below, a deep level stays put while those edges move, so its depth changes by that edge's shift.", "At a charge of +1, its 2 nearest Cl (at first 2.32 Å away) move by up to 0.2 Å outwards and 0.3 Å inwards, and its 2 nearest I (at first 2.75 Å away) move by up to 0.5 Å inwards, and one Cl and one I have formed a bond of 2.32 Å. At a charge of 0, with one unpaired electron and 88% of the atoms' spin on one Cl and one I, its 2 nearest Cl (at first 2.32 Å away) move by up to 0.3 Å outwards, and its 2 nearest I (at first 2.75 Å away) move by up to 0.1 Å outwards and 0.5 Å inwards, and one Cl and one I have formed a bond of 2.85 Å. At a charge of +3, its 2 nearest Cl (at first 2.32 Å away) move by up to 0.7 Å outwards and 0.3 Å inwards, and its 2 nearest I (at first 2.75 Å away) move by up to 0.6 Å inwards, and one Cl and one I have formed a bond of 2.31 Å. At a charge of −1, its 2 nearest Cl (at first 2.32 Å away) move about 0.3 Å outwards, and its 2 nearest I (at first 2.75 Å away) move about 0.15 Å inwards. At a charge of −2, with one unpaired electron and 59% of the atoms' spin on one Ta, its 2 nearest Cl (at first 2.32 Å away) move about 0.4 Å outwards, and its 2 nearest I (at first 2.75 Å away) move about 0.25 Å inwards.", "By these energies the crystal can't form from Cl₂ and I₂ at 1000 K and 1 bar (−1.20 eV for Cl and −1.06 eV for I), so the growth that needs the least of those gases is taken, whether or not it is the best.", "The following capture's numbers are only for information, and aren't settled, since the energy of one of its two charges isn't. At a charge of 0 the defect can capture an electron from the conduction-band bottom, which frees 1.10 eV. The atoms then move, by 8.2 amu^½ Å in mass-weighted distance, and give 0.65 eV to phonons, so the emission peaks at 0.46 eV. Of that relaxation, 0.05 eV is the correction for the cell's size, mostly for the ions' polarisation beyond it. The motion and its forces are only those within the cell. By the forces that set off that motion, the phonons' mean energy is 15 meV, and so the Huang–Rhys factor is 42. That makes the band 0.23 eV wide at half its height in the cold, and 0.44 eV at 300 K. The two states' parabolas cross 0.08 eV up, which is the classical barrier to capture without light. Any error in HSE06's gap passes into these energies.", "At a charge of +3 at least one starting structure didn't settle, or rearranged the whole cell, and is left out.", "At a charge of +3, but for the move of the valence-band top to HSE06's, holes are bound hardly more deeply than in the perfect crystal, if at all, and may lie on the host. So that charge isn't counted. A separate search, for the crystal's doping limits, found this defect lower, with a formation energy at the valence-band top of 4.16 eV at a charge of −1, 6.05 eV at −2 and 8.13 eV at −3. So which charges are stable isn't settled, nor is any level or energy that this undercuts. Two or more of the vacancy's holes can bond the anions around it in many ways, and the search began from few of those. In our tests on cations' vacancies a wider one lowered some states by over 1 eV, and changed the stable charges of 25 of 38, mostly by adding a positive one low in the gap. So at the charges that hold that many holes the energy may be too high, and a stable charge or a level may be missing or wrong. Whether a charge more positive than +1 is stable isn't known, since that turns on an energy that this method can't give.", "These numbers aren't settled, and are only for information. The charges that came out stable are +3, +1, 0, −1 and −2. With the Fermi level at the valence-band top, the formation energy came out at 3.95 eV at a charge of +3, 4.41 eV at +2, 5.89 eV at −1, 7.41 eV at −2 and 9.60 eV at −3. Counted from the valence-band top, the runs put the level (+3/+1) at 0.23 eV, the level (+1/0) at 0.59 eV, the level (0/−1) at 0.90 eV and the level (−1/−2) at 1.52 eV. In mid-gap the formation energy came out at 4.89 eV."], "on_the_method": {"known_error": "This sort of defect wasn't checked systematically, but donors' levels deeper than 0.1 eV were 0.4 eV from measured ones on average, and anion vacancies' 0.6 eV; formation energies were 0.5 eV off for Schottky and Frenkel pairs, nearly all in halides, and a like calculation of neutral oxygen vacancies was 0.8 eV off."}}, "run_times": {"this_property": ["Our DFT code, r²SCAN single point, 2 runs (10 atoms): 8 s (3×3×3 k-mesh) and 13 s (5×5×5 k-mesh) on 4 vCPUs (AMD EPYC).", "Our DFT code, r²SCAN single point with band energies, 2 runs (10 atoms, 3×3×3 k-mesh): 11 s (bands at 24 k-points) and 18 s (bands at 55 k-points) on 4 vCPUs (AMD EPYC).", "Our DFT code, HSE06 single point with band energies (10 atoms, 4×4×4 k-mesh, bands at 2 k-points): 2.2 min on 16 vCPUs (Intel Xeon).", "Our DFT code, r²SCAN single point with band energies (10 atoms, 4×4×4 k-mesh, bands at 4 k-points): 17 s on 4 vCPUs (Intel Xeon).", "Our DFT code, r²SCAN DFPT Γ-point phonons, permittivity and Born charges with their ground state (10 atoms, 96 k-points, further k-points of its own for the field's response): 70 s on 16 vCPUs (Intel Xeon).", "pydefect, finite-size charge corrections, 26 runs: 2 to 3 s each on 4 vCPUs, summing to 63 s.", "Its runs, timed or not, include those on the perfect crystal, and any on an element, but not those behind its hull of competing phases."]}}